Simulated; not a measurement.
{"material": "amorphous SiO₂/largely crystalline HfO₂ with an oxide layer of 75% Al and 25% Ho", "family": "dipole layers between amorphous silica and largely crystalline hafnia", "design": {"dopant": "Al", "codopant": "Ho", "share": 25}, "added_cations_1e14_per_cm2": {"Al": 5.44, "Ho": 1.81}, "method": "Learned potentials made this structure. NEP89 quenched the two films, and PET-MAD relaxed them, and then, with every mass set to 25 u, melted the middle of the stack at 5000 K, held it at 3200 K for 4.5 ps, cooled it to 1400 K in 9 ps and then to 100 K, and relaxed it. r²SCAN in our DFT code at 500 eV (PAW, Γ point, dipole correction) then relaxed it for up to 12 steps, towards 0.12 eV/Å. Atoms tagged 0 stayed where the potentials put them, and those tagged 2 moved as one body. The undoped stacks' and crystalline oxides' values were calculated beforehand in our DFT code, with the same PAW files. A threshold shift is the vacuum step of a blank, which is the same stack with a layer of HfO₂, less this stack's. The learned potential is poor for open 4f shells, so it melted Y in place of Ho, and only the DFT relaxation tells the two apart. There Ho is trivalent, with its 4f electrons held in the core, so their levels are left out of the gap.", "check_against_measurements": "This method missed its check: for six elements, differences between mean shifts were 0.32 V off, where 0.25 was allowed and predicting no change gives 0.44. That supports a large change's direction, and not its size. The other quantities are unchecked. Measured with Al alone, in other stacks: +40 mV for each 10¹⁴/cm² (Suarez-Segovia et al., IEEE Electron Device Letters), and +0.12 V for 0.56 nm of its oxide (Zheng et al., IEEE Transactions on Electron Devices, 2022). No measured shift was compared for Ho.", "limits": "There is no silicon channel, gate metal or fixed charge, and the layer was put at the interface by hand. The potentials have no explicit long-range electrostatics. PET-MAD's energies favour large dipoles more than r²SCAN's do, so it probably exaggerates differences between layers. The slab's free faces can set its gap. The melt's height is fixed by an assumed volume for each oxide, which the added thickness mostly repeats.", "note": "This is one small glass. Its step scatters from glass to glass by 0.6 to 1.2 V, depending on the layer, so only the mean of many is a prediction. A state's shares are as our DFT code divides it among the atoms, and another division would give other shares.", "caution": "Some of these results are doubtful; see the notes after them.", "zero_of_the_shifts": "The blank only adds HfO₂ to HfO₂, which should shift nothing, yet its vacuum step lies 0.26 ± 0.05 V from that of the stack with no layer, for an unknown cause. So the zero of these shifts is unsure by about that much, and those from the blank were mostly more negative than the measured ones.", "threshold_shift_of_all_cells_V": {"mean": 0.084, "standard_error": 0.072, "cells": 127, "mean_from_the_stack_with_no_layer": 0.348}, "r2SCAN": {"vacuum_step_hafnia_less_silica_eV": 1.446, "slab_gap_eV": 2.898, "highest_filled_state_shares": {"Si": 0.0, "O": 0.95, "Hf": 0.05, "Ho": 0.0, "Al": 0.0}, "lowest_empty_state_shares": {"Si": 0.3, "O": 0.69, "Hf": 0.0, "Ho": 0.0, "Al": 0.0}, "threshold_shift_V": -3.588, "largest_force_left_eV_per_angstrom": 0.065, "dopants": {"Al": {"effective_coordination_number": 4.36, "oxygen_bond_angstrom": 1.811, "share_of_its_oxygens_on_Si": 0.33, "share_of_its_oxygens_on_Hf": 0.76}, "Ho": {"effective_coordination_number": 5.64, "oxygen_bond_angstrom": 2.275, "share_of_its_oxygens_on_Si": 0.31, "share_of_its_oxygens_on_Hf": 0.92}}, "Si_O_Si_bridges": 40, "oxygens_on_one_Si": 15, "O_O_bonds": 0}, "structure_from_the_learned_potentials": {"cell_angstrom": [10.5, 10.5, 29.0], "elements": "Si Si O O O Si O Si Si O O Si O O Si O O O O O O Si O O Si Si Si Si O O O Si O O O O Si O Si O O O O O Si O O O Si O O Si O Si O O Si O O O Si O Si O O O O O Si O Si O Hf O Hf O O O O O O O O O Hf Hf Hf Hf O O O O O O O Hf Hf Hf O O O O O Hf Hf O O O O Hf O Hf O O O Hf O Hf Hf O Hf O O Hf O O O O Hf Hf Hf O Hf O O O O O Hf O Hf O O O Ho O Al O O O Al Al O O Al O O O O Al Al O Ho O", "tags": "11010011101110000100101101000010011000100000001101111100010111110011101111111111112121212122211211222122222122221212212212121221212111212111122211111111111111111111", "positions_angstrom": [[9.318, 5.908, 11.454], [5.74, 7.655, 9.776], [6.332, 1.3, 5.402], [4.091, 4.587, 12.237], [5.314, 8.679, 8.609], [4.929, 1.329, 6.255], [6.134, 3.715, 15.989], [7.103, 4.86, 10.058], [10.052, 1.371, 13.004], [9.841, 3.925, 7.129], [5.78, 4.085, 10.37], [7.016, 0.257, 13.546], [10.188, 4.656, 11.002], [1.359, 10.039, 5.648], [8.41, 9.022, 7.596], [3.289, 8.158, 5.828], [5.456, 6.79, 6.625], [7.746, 5.428, 11.387], [3.045, 9.826, 7.841], [9.927, 9.384, 7.167], [4.572, 6.662, 10.202], [8.284, 3.799, 7.59], [4.457, 2.14, 11.384], [0.207, 2.432, 14.057], [10.483, 0.13, 6.293], [5.94, 8.09, 14.883], [7.74, 1.018, 6.176], [6.879, 6.454, 7.319], [4.402, 2.863, 6.335], [0.426, 1.409, 7.163], [10.043, 2.043, 11.499], [3.821, 6.833, 6.608], [3.861, 0.31, 5.565], [8.512, 3.587, 17.327], [8.609, 9.476, 16.942], [8.003, 7.577, 6.991], [0.567, 2.962, 7.555], [3.082, 6.84, 8.086], [0.398, 3.208, 10.766], [7.867, 2.301, 7.162], [8.279, 9.181, 9.188], [9.19, 0.723, 5.422], [6.716, 6.516, 8.938], [3.444, 5.372, 5.981], [4.472, 10.071, 8.614], [1.948, 3.514, 6.98], [8.548, 0.848, 13.358], [4.343, 10.361, 10.197], [2.856, 9.693, 6.211], [4.493, 7.644, 14.29], [6.3, 3.369, 12.917], [3.464, 5.829, 9.306], [6.75, 8.12, 10.915], [9.195, 0.364, 17.61], [8.104, 3.951, 9.182], [0.556, 2.949, 9.173], [3.469, 4.04, 6.931], [8.99, 9.145, 11.882], [7.447, 10.14, 6.958], [7.81, 7.324, 17.608], [5.194, 3.496, 11.814], [1.719, 8.324, 13.027], [2.524, 4.793, 11.939], [9.284, 7.107, 10.357], [3.98, 4.497, 8.436], [5.157, 0.792, 7.789], [2.372, 5.533, 10.451], [6.194, 0.332, 12.126], [4.652, 0.561, 11.652], [7.414, 4.981, 6.894], [8.359, 8.452, 10.622], [6.844, 9.193, 14.016], [7.626, 6.508, 19.481], [9.483, 6.024, 16.179], [6.785, 9.296, 18.012], [0.519, 0.048, 13.03], [2.18, 6.966, 15.804], [6.761, 5.014, 18.357], [2.882, 9.15, 17.357], [10.348, 8.457, 15.224], [0.396, 8.008, 17.629], [10.101, 10.471, 18.875], [2.394, 9.58, 23.59], [7.675, 0.892, 18.083], [2.392, 2.896, 22.064], [3.972, 1.809, 19.254], [5.892, 8.145, 22.07], [0.445, 7.059, 19.439], [4.143, 6.742, 21.584], [5.785, 2.661, 19.827], [9.394, 9.576, 23.595], [7.642, 9.264, 21.777], [2.392, 1.52, 23.537], [9.204, 7.925, 19.966], [3.786, 3.903, 17.88], [4.145, 0.231, 23.162], [10.319, 8.44, 13.268], [10.264, 4.063, 18.167], [2.393, 6.77, 23.54], [0.643, 9.264, 21.774], [0.646, 6.743, 21.583], [5.069, 10.283, 18.512], [0.642, 4.014, 21.772], [5.893, 2.897, 22.064], [7.644, 0.23, 23.163], [2.39, 4.329, 23.591], [7.641, 6.744, 21.584], [6.208, 8.154, 19.64], [4.142, 1.493, 21.58], [7.643, 5.48, 23.163], [0.645, 1.492, 21.579], [9.393, 2.896, 22.064], [1.33, 5.463, 18.51], [5.894, 4.325, 23.594], [10.144, 2.677, 19.486], [4.142, 5.48, 23.165], [7.644, 1.492, 21.58], [1.349, 1.865, 15.892], [0.644, 5.48, 23.162], [9.393, 6.767, 23.537], [1.064, 1.114, 19.544], [4.143, 4.014, 21.776], [2.157, 7.983, 19.978], [9.393, 8.146, 22.068], [2.152, 1.441, 17.704], [4.146, 9.266, 21.773], [9.393, 1.516, 23.533], [5.073, 1.933, 17.334], [2.394, 8.146, 22.067], [3.014, 5.663, 17.416], [0.644, 0.231, 23.16], [4.138, 6.947, 18.269], [3.767, 8.743, 19.076], [3.798, 5.027, 15.543], [5.892, 9.574, 23.598], [2.81, 0.102, 19.772], [9.394, 4.327, 23.592], [2.392, 2.737, 19.994], [6.738, 2.845, 18.09], [8.286, 4.137, 14.687], [7.557, 5.354, 16.361], [5.894, 1.514, 23.532], [7.644, 4.014, 21.774], [5.89, 6.765, 23.539], [10.37, 4.722, 14.597], [3.318, 2.184, 15.377], [9.394, 7.82, 16.67], [0.86, 3.769, 16.362], [5.729, 8.99, 16.291], [2.046, 5.535, 13.303], [2.188, 9.955, 13.454], [4.321, 3.398, 16.239], [3.631, 0.044, 12.762], [2.08, 10.165, 15.224], [6.913, 3.031, 14.5], [6.814, 6.776, 15.168], [1.773, 3.377, 11.626], [9.76, 6.442, 12.912], [9.404, 5.514, 19.285], [3.233, 6.372, 14.507], [1.546, 8.575, 16.283], [10.052, 1.201, 16.559], [4.112, 0.193, 16.309], [6.451, 1.289, 14.672]]}, "structure_after_r2SCAN": {"cell_angstrom": [10.5, 10.5, 29.0], "elements": "Si Si O O O Si O Si Si O O Si O O Si O O O O O O Si O O Si Si Si Si O O O Si O O O O Si O Si O O O O O Si O O O Si O O Si O Si O O Si O O O Si O Si O O O O O Si O Si O Hf O Hf O O O O O O O O O Hf Hf Hf Hf O O O O O O O Hf Hf Hf O O O O O Hf Hf O O O O Hf O Hf O O O Hf O Hf Hf O Hf O O Hf O O O O Hf Hf Hf O Hf O O O O O Hf O Hf O O O Ho O Al O O O Al Al O O Al O O O O Al Al O Ho O", "tags": "11010011101110000100101101000010011000100000001101111100010111110011101111111111112121212122211211222122222122221212212212121221212111212111122211111111111111111111", "positions_angstrom": [[9.286, 5.92, 11.436], [5.718, 7.645, 9.776], [6.332, 1.3, 5.402], [4.028, 4.6, 12.147], [5.314, 8.679, 8.609], [4.929, 1.329, 6.255], [6.012, 3.796, 15.832], [7.1, 4.847, 10.066], [9.991, 1.396, 12.917], [9.841, 3.925, 7.129], [5.746, 4.112, 10.297], [6.965, 0.306, 13.464], [10.146, 4.67, 10.964], [1.359, 10.039, 5.648], [8.41, 9.022, 7.596], [3.289, 8.158, 5.828], [5.456, 6.79, 6.625], [7.717, 5.428, 11.392], [3.045, 9.826, 7.841], [9.927, 9.384, 7.167], [4.549, 6.657, 10.193], [8.284, 3.799, 7.59], [4.378, 2.175, 11.244], [0.111, 2.515, 13.911], [10.483, 0.13, 6.293], [5.809, 8.152, 14.732], [7.74, 1.018, 6.176], [6.879, 6.454, 7.319], [4.402, 2.863, 6.335], [0.426, 1.409, 7.163], [9.948, 2.045, 11.399], [3.821, 6.833, 6.608], [3.861, 0.31, 5.565], [8.385, 3.675, 17.151], [8.459, 9.547, 16.732], [8.003, 7.577, 6.991], [0.567, 2.962, 7.555], [3.082, 6.84, 8.086], [0.345, 3.212, 10.753], [7.867, 2.301, 7.162], [8.279, 9.181, 9.188], [9.19, 0.723, 5.422], [6.716, 6.516, 8.938], [3.444, 5.372, 5.981], [4.472, 10.071, 8.614], [1.948, 3.514, 6.98], [8.511, 0.834, 13.266], [4.305, 10.357, 10.175], [2.856, 9.693, 6.211], [4.364, 7.714, 14.126], [6.245, 3.365, 12.798], [3.446, 5.824, 9.303], [6.719, 8.118, 10.91], [9.055, 0.439, 17.382], [8.104, 3.951, 9.182], [0.556, 2.949, 9.173], [3.469, 4.04, 6.931], [8.958, 9.178, 11.824], [7.447, 10.14, 6.958], [7.663, 7.4, 17.432], [5.125, 3.508, 11.724], [1.7, 8.374, 12.911], [2.455, 4.798, 11.889], [9.23, 7.096, 10.315], [3.98, 4.497, 8.436], [5.157, 0.792, 7.789], [2.309, 5.533, 10.39], [6.17, 0.436, 12.023], [4.617, 0.617, 11.6], [7.414, 4.981, 6.894], [8.319, 8.442, 10.61], [6.722, 9.24, 13.857], [7.475, 6.586, 19.321], [9.359, 6.114, 16.033], [6.656, 9.38, 17.848], [0.498, 0.104, 12.906], [2.042, 7.024, 15.673], [6.622, 5.092, 18.176], [2.779, 9.2, 17.232], [10.252, 8.535, 15.098], [0.257, 8.092, 17.482], [9.954, 10.551, 18.649], [2.23, 9.666, 23.398], [7.544, 0.975, 17.868], [2.227, 2.982, 21.872], [3.818, 1.894, 19.093], [5.727, 8.23, 21.878], [0.295, 7.132, 19.284], [3.978, 6.827, 21.392], [5.64, 2.748, 19.643], [9.229, 9.662, 23.402], [7.477, 9.349, 21.585], [2.227, 1.605, 23.345], [9.036, 8.012, 19.761], [3.632, 3.95, 17.719], [3.98, 0.316, 22.97], [10.31, 8.489, 13.176], [10.121, 4.139, 18.038], [2.228, 6.856, 23.347], [0.478, 9.349, 21.582], [0.481, 6.828, 21.391], [4.933, 10.35, 18.319], [0.478, 4.099, 21.579], [5.728, 2.982, 21.872], [7.479, 0.315, 22.971], [2.225, 4.414, 23.399], [7.476, 6.829, 21.392], [6.032, 8.234, 19.458], [3.977, 1.578, 21.388], [7.478, 5.565, 22.971], [0.48, 1.577, 21.386], [9.228, 2.981, 21.872], [1.185, 5.537, 18.372], [5.729, 4.41, 23.401], [9.987, 2.722, 19.297], [3.977, 5.566, 22.973], [7.479, 1.577, 21.388], [1.253, 1.937, 15.757], [0.479, 5.565, 22.97], [9.228, 6.852, 23.345], [0.919, 1.141, 19.397], [3.978, 4.1, 21.584], [2.003, 8.072, 19.787], [9.228, 8.231, 21.876], [2.034, 1.474, 17.528], [3.981, 9.352, 21.581], [9.228, 1.601, 23.341], [4.938, 2.01, 17.162], [2.229, 8.232, 21.875], [2.863, 5.706, 17.277], [0.479, 0.316, 22.968], [3.991, 6.991, 18.103], [3.67, 8.779, 18.96], [3.675, 5.086, 15.394], [5.727, 9.66, 23.406], [2.676, 0.168, 19.604], [9.229, 4.412, 23.399], [2.21, 2.794, 19.792], [6.601, 2.92, 17.92], [8.195, 4.212, 14.536], [7.425, 5.445, 16.228], [5.729, 1.6, 23.339], [7.479, 4.1, 21.582], [5.725, 6.851, 23.347], [10.254, 4.781, 14.529], [3.205, 2.24, 15.204], [9.26, 7.9, 16.528], [0.744, 3.833, 16.238], [5.591, 9.06, 16.12], [1.952, 5.578, 13.2], [2.154, 10.004, 13.364], [4.194, 3.456, 16.087], [3.611, 0.112, 12.719], [1.986, 10.211, 15.112], [6.842, 3.088, 14.404], [6.681, 6.833, 14.984], [1.723, 3.373, 11.59], [9.733, 6.486, 12.864], [9.239, 5.587, 19.123], [3.116, 6.45, 14.397], [1.441, 8.64, 16.186], [9.92, 1.241, 16.31], [3.969, 0.249, 16.223], [6.424, 1.345, 14.58]]}, "notes_on_the_results": {"known_limit": "Where our DFT code holds a lanthanide's 4f shell in the core, it uses pslibrary's PAW files with an added f projector. That projector was set by agreement with VASP, so a repeat in VASP isn't wholly independent. "}, "run_times": ["melt and quench of 2 cells with the learned potential PET-MAD, 64 runs (164 atoms): 3,241 to 6,886 s each on 4 vCPUs (AMD EPYC, Intel Xeon).", "r²SCAN relaxation in our DFT code, 128 runs (164 atoms): 120 to 968 s each on 16 vCPUs (AMD EPYC, Intel Xeon).", "HSE06 single point in our DFT code, 4 runs (164 atoms): 566 to 756 s each on 16 vCPUs (AMD EPYC, Intel Xeon)."]}